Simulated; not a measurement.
{"material": "amorphous Zr₀.₇Al₀.₃O₁.₅₉N₀.₁₈ on GaN", "family": "amorphous insulators on GaN and silicon carbide", "design": {"channel": "GaN", "host": "Zr", "guest": "Al", "share": 0.3, "nitrogen": 0.1}, "what": "one cell of amorphous Zr₀.₇Al₀.₃O₁.₅₉N₀.₁₈", "formula": "Al12Zr28N8O62", "method": "Quenched from the melt with the learned potential PET-MAD, which also gave the vibrations, and relaxed with its cell in r²SCAN (our DFT code). The gap with vibrations is from one snapshot, so its difference from the gap at rest is noisy. A gap is at Γ. It passes over one filled level for every 20 anions, and up to as many empty ones that are spread over fewer than ten atoms. The optical permittivity is from r²SCAN in VASP.", "check_against_measurements": {"summary": "Barriers for holes were compared with 18 photoemission values from three groups, mostly of simple oxides on GaN. A change of insulator within one group's values was 0.63 eV off, against 1.03 eV for predicting no change, but among the metal oxides alone it was hardly better than predicting no change. Barriers for electrons failed the same check (1.6 eV off, no better than no change), and oxynitrides, the interface's own dipole and the other properties are unchecked.", "properties": {"barrier for holes": {"bar": "missed, with an error in a change of 0.63 eV, where 0.5 was allowed and predicting no change gives 1.03", "least_change_taken_as_resolved": "0.65 eV"}}, "failed": {"barrier for electrons": "an error in a change of 1.63 eV, against a bar of 0.50 and 1.60 for predicting no change"}}, "known_limit": "Against 12 measured cases on GaN and SiC, ten of this method's conduction edges were within about 0.8 eV, as often high as low. MgO's was about 3 eV too low, and that of an oxide of Al and Ti 1.5 eV too high. So a change in the barrier for electrons between insulators was no better than predicting none.", "caveats": ["By our own rule, a cell is partly crystallised if its cations' strongest Bragg peak is over half a perfect crystal's. Glassy ones have 0.15 to 0.4 of it, and some lie between.", "The hybrid's gaps of these glasses can miss those of real films by about 2 eV either way. Silica's is 9.9 eV against a measured 8.9 (Afanas'ev and Stesmans, 2000), and MgO's barriers on GaN are 2.3 eV for holes and 0.1 for electrons, against a measured 1.2 and 2.8 (Supardan and colleagues, 2019)."], "quench_ps": 13.8, "partly_crystallised": false, "density_g_cm3": 4.619, "optical_permittivity_zz": 4.302, "gap_ev": {"r2scan": 3.947, "hse06": 4.883, "dielectric_dependent_pbe0": 5.49, "dielectric_dependent_pbe0_with_vibrations": 5.231}, "cations": {"Al": {"anions_around": 4.25, "median_bond_angstrom": 1.776}, "Zr": {"anions_around": 6.286, "median_bond_angstrom": 2.153}}, "largest_force_left_ev_angstrom": 0.023, "structure_from_learned_potential": {"lattice_angstrom": [[11.285, 0.0, 0.0], [0.0, 11.285, 0.0], [0.0, 0.0, 11.285]], "sites_fractional": [["O", 0.5069, 0.1179, 0.0146], ["O", 0.0971, 0.6213, 0.3771], ["O", 0.6262, 0.6396, 0.2367], ["O", 0.4081, 0.9102, 0.0882], ["O", 0.4956, 0.7974, 0.5861], ["Al", 0.6396, 0.5416, 0.6892], ["O", 0.0017, 0.4586, 0.4884], ["O", 0.6737, 0.3106, 0.082], ["O", 0.6583, 0.1986, 0.4699], ["Zr", 0.6532, 0.3826, 0.906], ["N", 0.9691, 0.068, 0.1266], ["Al", 0.9932, 0.9182, 0.4779], ["O", 0.1839, 0.1601, 0.7203], ["O", 0.2676, 0.2531, 0.1301], ["Zr", 0.0066, 0.4589, 0.303], ["O", 0.4073, 0.0914, 0.2563], ["Al", 0.1766, 0.5883, 0.7697], ["Zr", 0.4143, 0.563, 0.9324], ["Zr", 0.3233, 0.2849, 0.2974], ["Zr", 0.2661, 0.163, 0.5508], ["Zr", 0.7532, 0.0576, 0.5223], ["O", 0.8467, 0.3504, 0.9271], ["O", 0.2036, 0.3697, 0.6166], ["Zr", 0.5796, 0.4635, 0.1741], ["O", 0.5623, 0.5311, 0.8259], ["O", 0.2641, 0.4502, 0.9574], ["O", 0.2251, 0.9725, 0.9654], ["O", 0.8818, 0.8394, 0.2374], ["O", 0.316, 0.1878, 0.9137], ["O", 0.3401, 0.5509, 0.4569], ["O", 0.91, 0.8238, 0.7583], ["Zr", 0.0313, 0.7506, 0.2548], ["O", 0.6972, 0.4575, 0.3493], ["O", 0.8198, 0.0917, 0.6859], ["N", 0.772, 0.8446, 0.965], ["O", 0.9709, 0.419, 0.1202], ["Zr", 0.0296, 0.1174, 0.3107], ["Zr", 0.079, 0.8092, 0.7014], ["Zr", 0.703, 0.6867, 0.9183], ["O", 0.7669, 0.0909, 0.9723], ["Zr", 0.3899, 0.9178, 0.6453], ["O", 0.2168, 0.1502, 0.3687], ["O", 0.7372, 0.4302, 0.7371], ["O", 0.7071, 0.6796, 0.7294], ["O", 0.0932, 0.2732, 0.96], ["Zr", 0.9111, 0.4659, 0.7711], ["O", 0.8826, 0.5814, 0.9105], ["Zr", 0.4587, 0.156, 0.8148], ["Zr", 0.5827, 0.3502, 0.4361], ["O", 0.6275, 0.9495, 0.4353], ["O", 0.3839, 0.2952, 0.4869], ["N", 0.9653, 0.7718, 0.5318], ["O", 0.7151, 0.5318, 0.0403], ["Zr", 0.5588, 0.9959, 0.2791], ["Al", 0.1332, 0.6997, 0.0082], ["N", 0.9015, 0.0449, 0.4297], ["Zr", 0.2713, 0.5925, 0.3018], ["Zr", 0.9361, 0.1798, 0.9842], ["Al", 0.6495, 0.1598, 0.0585], ["O", 0.0763, 0.1937, 0.5227], ["O", 0.4182, 0.101, 0.643], ["O", 0.0954, 0.4614, 0.8012], ["Zr", 0.3633, 0.8554, 0.9252], ["Zr", 0.3359, 0.0933, 0.0707], ["O", 0.2325, 0.7682, 0.2638], ["Zr", 0.1575, 0.3959, 0.083], ["O", 0.1414, 0.6481, 0.6298], ["N", 0.9762, 0.053, 0.8613], ["O", 0.6376, 0.869, 0.1804], ["Zr", 0.8175, 0.9645, 0.8277], ["Al", 0.7399, 0.6124, 0.3435], ["O", 0.4622, 0.9624, 0.8152], ["O", 0.0647, 0.822, 0.0787], ["Al", 0.8627, 0.4764, 0.0261], ["O", 0.1126, 0.6009, 0.1293], ["O", 0.717, 0.6913, 0.4792], ["O", 0.2949, 0.9779, 0.4995], ["Zr", 0.7993, 0.94, 0.1214], ["Al", 0.023, 0.6174, 0.5268], ["Zr", 0.0034, 0.122, 0.6867], ["Al", 0.8306, 0.7417, 0.6324], ["Al", 0.0578, 0.3406, 0.5665], ["Zr", 0.2169, 0.3126, 0.8153], ["O", 0.3875, 0.3209, 0.7457], ["O", 0.0678, 0.9684, 0.6119], ["O", 0.6143, 0.23, 0.8367], ["O", 0.1928, 0.0235, 0.1808], ["Al", 0.0974, 0.9743, 0.0634], ["O", 0.0886, 0.9147, 0.3533], ["N", 0.1955, 0.4233, 0.2699], ["Zr", 0.2765, 0.9385, 0.3191], ["O", 0.4121, 0.5849, 0.1764], ["N", 0.4929, 0.3477, 0.2807], ["O", 0.9812, 0.2815, 0.3106], ["O", 0.9071, 0.5925, 0.6474], ["Al", 0.6327, 0.816, 0.5222], ["O", 0.4421, 0.8551, 0.3105], ["O", 0.9685, 0.3049, 0.691], ["O", 0.5001, 0.4294, 0.0119], ["O", 0.3302, 0.5606, 0.756], ["Zr", 0.3654, 0.4558, 0.6038], ["O", 0.6902, 0.0846, 0.1914], ["O", 0.5504, 0.4725, 0.5786], ["Zr", 0.4995, 0.7515, 0.1583], ["O", 0.1023, 0.6973, 0.8544], ["O", 0.2878, 0.6988, 0.9785], ["O", 0.8894, 0.6035, 0.2885], ["O", 0.7393, 0.8842, 0.6182], ["O", 0.2643, 0.8437, 0.746], ["N", 0.522, 0.719, 0.9741]]}, "structure_after_r2scan": {"lattice_angstrom": [[11.355, 0.131, -0.088], [0.131, 11.187, -0.238], [-0.088, -0.238, 11.277]], "sites_fractional": [["O", 0.5077, 0.1205, 0.0125], ["O", 0.099, 0.6259, 0.3756], ["O", 0.6299, 0.6437, 0.2436], ["O", 0.4061, 0.912, 0.0878], ["O", 0.493, 0.7936, 0.5845], ["Al", 0.6392, 0.5366, 0.689], ["O", 0.0086, 0.4603, 0.4858], ["O", 0.6759, 0.315, 0.0817], ["O", 0.6373, 0.1686, 0.4328], ["Zr", 0.6567, 0.3818, 0.9036], ["N", 0.9714, 0.0708, 0.1274], ["Al", 0.9919, 0.916, 0.4793], ["O", 0.1774, 0.1605, 0.7159], ["O", 0.268, 0.2542, 0.1297], ["Zr", 0.009, 0.4595, 0.3025], ["O", 0.4122, 0.1025, 0.2553], ["Al", 0.1747, 0.5871, 0.7668], ["Zr", 0.4135, 0.56, 0.9305], ["Zr", 0.3248, 0.2849, 0.299], ["Zr", 0.2695, 0.1675, 0.5541], ["Zr", 0.7478, 0.0525, 0.5232], ["O", 0.8479, 0.3506, 0.9255], ["O", 0.2076, 0.361, 0.6048], ["Zr", 0.5798, 0.4688, 0.1749], ["O", 0.5595, 0.5251, 0.8214], ["O", 0.2648, 0.4489, 0.9581], ["O", 0.2227, 0.9732, 0.9687], ["O", 0.8839, 0.8394, 0.231], ["O", 0.3148, 0.1832, 0.9121], ["O", 0.3395, 0.5502, 0.4631], ["O", 0.9072, 0.8215, 0.7611], ["Zr", 0.0339, 0.7522, 0.2523], ["O", 0.6975, 0.4532, 0.35], ["O", 0.8114, 0.099, 0.6862], ["N", 0.768, 0.8495, 0.9615], ["O", 0.9717, 0.4183, 0.1198], ["Zr", 0.0316, 0.118, 0.3197], ["Zr", 0.0749, 0.811, 0.7051], ["Zr", 0.7017, 0.6893, 0.9193], ["O", 0.7685, 0.0926, 0.9746], ["Zr", 0.3818, 0.9124, 0.6462], ["O", 0.222, 0.1552, 0.3727], ["O", 0.7398, 0.4267, 0.7355], ["O", 0.7055, 0.676, 0.7317], ["O", 0.0922, 0.2752, 0.9559], ["Zr", 0.9113, 0.469, 0.77], ["O", 0.8846, 0.5828, 0.9158], ["Zr", 0.4594, 0.1522, 0.818], ["Zr", 0.5847, 0.3431, 0.4272], ["O", 0.6378, 0.9319, 0.4339], ["O", 0.3952, 0.2912, 0.4861], ["N", 0.9601, 0.7725, 0.5336], ["O", 0.7154, 0.5353, 0.0402], ["Zr", 0.5678, 0.0157, 0.2925], ["Al", 0.135, 0.6987, 0.0069], ["N", 0.8987, 0.047, 0.4401], ["Zr", 0.2765, 0.5935, 0.3064], ["Zr", 0.937, 0.1809, 0.9848], ["Al", 0.6492, 0.1633, 0.0584], ["O", 0.0753, 0.1871, 0.5168], ["O", 0.418, 0.0939, 0.6439], ["O", 0.0965, 0.4593, 0.7933], ["Zr", 0.3634, 0.8502, 0.9239], ["Zr", 0.3384, 0.093, 0.0697], ["O", 0.2372, 0.7691, 0.2696], ["Zr", 0.1584, 0.3988, 0.0813], ["O", 0.1399, 0.6479, 0.6296], ["N", 0.9712, 0.057, 0.8528], ["O", 0.6388, 0.8792, 0.1838], ["Zr", 0.8132, 0.9674, 0.8224], ["Al", 0.7419, 0.6086, 0.3493], ["O", 0.4568, 0.9578, 0.8163], ["O", 0.0703, 0.8233, 0.0823], ["Al", 0.8631, 0.479, 0.0275], ["O", 0.1122, 0.6014, 0.1242], ["O", 0.7212, 0.6861, 0.4902], ["O", 0.289, 0.9762, 0.5012], ["Zr", 0.7977, 0.9445, 0.1204], ["Al", 0.0237, 0.6194, 0.5241], ["Zr", 0.9945, 0.1237, 0.6787], ["Al", 0.8283, 0.7373, 0.633], ["Al", 0.0588, 0.3383, 0.5605], ["Zr", 0.2166, 0.3094, 0.816], ["O", 0.384, 0.3131, 0.7451], ["O", 0.0668, 0.9657, 0.6138], ["O", 0.615, 0.2264, 0.8361], ["O", 0.1953, 0.0277, 0.1869], ["Al", 0.101, 0.9753, 0.07], ["O", 0.0853, 0.9168, 0.3545], ["N", 0.1968, 0.4266, 0.2693], ["Zr", 0.2793, 0.9417, 0.3208], ["O", 0.4168, 0.593, 0.1826], ["N", 0.4893, 0.3577, 0.2797], ["O", 0.9808, 0.2828, 0.3138], ["O", 0.9091, 0.5911, 0.6473], ["Al", 0.6309, 0.8121, 0.5293], ["O", 0.4472, 0.8711, 0.3104], ["O", 0.9643, 0.3082, 0.6784], ["O", 0.5028, 0.4307, 0.0101], ["O", 0.3269, 0.5553, 0.7562], ["Zr", 0.3691, 0.4503, 0.6023], ["O", 0.6907, 0.0926, 0.191], ["O", 0.5519, 0.4659, 0.5757], ["Zr", 0.5045, 0.7614, 0.1635], ["O", 0.1001, 0.6976, 0.8546], ["O", 0.2874, 0.6974, 0.9786], ["O", 0.8883, 0.6014, 0.294], ["O", 0.7332, 0.8862, 0.6309], ["O", 0.2615, 0.8398, 0.7478], ["N", 0.5195, 0.7187, 0.9745]]}, "run_times": ["r²SCAN and HSE06 on the channel's crystal in our DFT code (4 atoms): 11 s on 16 vCPUs (Intel Xeon).", "melt, quench and vibrations of the glass with PET-MAD, 6 runs (110 atoms): 2,106 to 2,464 s each on 4 vCPUs (AMD EPYC).", "r²SCAN relaxation of the glass in our DFT code, 6 runs (110 atoms): 130 to 495 s each on 16 vCPUs (AMD EPYC, Intel Xeon).", "levels of the glass in our DFT code, once with HSE06 and twice with dielectric-dependent PBE0, 6 runs (110 atoms): 239 to 663 s each on 16 vCPUs (AMD EPYC, Intel Xeon).", "melt and quench of the insulator on the channel with PET-MAD, 10 runs (287 atoms): 683 to 1,564 s each on 16 vCPUs (AMD EPYC, Intel Xeon).", "r²SCAN relaxation of the stack in our DFT code, 10 runs (377 atoms): 298 to 596 s each on 16 vCPUs (AMD EPYC, Intel Xeon)."]}